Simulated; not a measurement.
{"formula": "LiMnUSe4", "space_group": "Imma", "property": "band gap", "method": {"name": "HSE06, without phonons or spin–orbit coupling", "program": "dft", "known_error": "We have no test on such magnets, and in our tests on four magnetic dioxides of actinides HSE06 missed the measured gap by 0.3 eV on average."}, "notes": ["The least direct gap is taken within one spin.", "HSE06 can hold up moments and open a false gap in a compound that is really a metal, as many with one d electron or a mixed valence are.", "HSE06 with spin–orbit coupling isn't set up here for magnets.", "Spin–orbit coupling, which is left out, splits a partly filled f shell, and may change this gap markedly.", "Coordinates of k are in the reciprocal axes of the conventional cell.", "The remaining notes are on the crystal's structure and ground state.", "A partly filled 5f shell has several states in r²SCAN, and a calculation can end in one that is up to 0.1 eV per atom above the lowest, with another gap and another ranking of the magnetic orders.", "The ground state's moments on uranium are the spins alone, without the orbital moments that spin–orbit coupling brings. The real moments on uranium, and their order, may be quite different, or they may vanish.", "r²SCAN puts the filled 5f levels of uranium too high and the empty ones too low, which can close a gap, and then makes its magnetic order unreliable.", "Without a U, r²SCAN+rVV10 can turn an insulating sulfide or selenide with moments into a metal, as r²SCAN did GaV₄S₈ in our tests, though most such metals had no gap in HSE06 either.", "r²SCAN+rVV10 can give a metal moments that are too large, or that the real one lacks, and can choose the wrong order."], "caution": "The crystal's structure or ground state is in some doubt; see the notes after the results.", "structure": {"cell": {"a": 7.865, "b": 8.459, "c": 10.276}, "sites": [["Li", "4e", 0, 0.25, 0.654], ["Mn", "4c", 0.25, 0.25, 0.25], ["U", "4a", 0, 0, 0], ["Se", "8h", 0, 0.037, 0.2637], ["Se", "8i", 0.236, 0.25, 0.9927]], "relaxed_in": "r²SCAN+rVV10", "starting_structure": "a calculated one from the Alexandria database"}, "values": {"band_gap_eV": 0.28, "gap_type": "indirect", "valence_top_at": "Γ", "conduction_bottom_at": "zone-boundary point k = (0.5, 0, 0.5)", "least_direct_gap_eV": 0.47, "least_direct_gap_at": "Γ", "band_gap_with_spin_orbit_eV": null}, "ground_state": {"method": "r²SCAN+rVV10", "program": "dft", "energy_above_hull_meV_per_atom": 48, "band_gap_eV": 0.0, "band_gap_with_spin_orbit_eV": 0.0, "magnetic_order": "ferromagnetic"}, "notes_on_the_results": {"notes": ["Both edges belong to the majority spin.", "The remaining notes are on the crystal's structure and ground state.", "The search of magnetic orders also led to another form, with space group Imma and 24.48 Å³ per atom, which is 4 meV per atom lower.", "Spin–orbit coupling takes the ground state's density of states at the Fermi level from 0.29 to 0.51 per eV per atom. So large a change may come from a sharp peak, and is then unreliable."]}, "run_times": {"this_property": ["HSE06 single point with band energies, 2 runs (14 atoms, 48 k-points, spin-polarised): 9.3 min (bands at 4 k-points) and 18 min (bands at 8 k-points) on 16 vCPUs (Intel Xeon).", "HSE06 single point with band energies (14 atoms, 48 k-points, bands at 8 k-points, spin-polarised): 11 min on 32 vCPUs (Intel Xeon).", "PBEsol+U single point, 2 runs (14 atoms, 2×2×2 k-mesh, spin-polarised): 24 to 56 s each on 4 vCPUs (Intel Xeon).", "PBEsol+U search for the lowest filling of the orbitals (14 atoms, 2×2×2 k-mesh, spin-polarised, light settings): 1.9 min on 4 vCPUs (Intel Xeon).", "Together these used 13 vCPU-hours."]}}